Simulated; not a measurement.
{"formula": "MgPtSb", "space_group": "F-43m", "property": "Raman spectrum", "method": {"name": "harmonic modes at Γ, from force constants by perturbation theory in r²SCAN", "program": "The DFT code, with our own scripts for the modes and their symmetries", "known_error": "In our tests on 8 metals, half of 23 measured Raman lines were met within 2.1%, but three were 13 to 15% off."}, "notes": ["Only a few kinds of bond are examined in naming a mode's motion, so it may also stretch others.", "The lines' areas aren't calculated.", "The k-points can move a metal's low modes far: in our tests a denser mesh raised one by half in one metal, and made a large imaginary one real in another.", "The values leave out spin–orbit coupling."], "caution": "Some of these results are doubtful; see the notes after them.", "structure": {"cell": {"a": 6.293}, "sites": [["Mg", "4a", 0, 0, 0], ["Pt", "4c", 0.25, 0.25, 0.25], ["Sb", "4b", 0.5, 0.5, 0.5]], "relaxed_in": "r²SCAN", "starting_structure": "a calculated one from the Materials Project"}, "values": {"lines_allowed_by_symmetry": 2, "strongest_line_cm-1": null, "strongest_line_percent_of_area": null, "strongest_line_efficiency_1e-9_per_cm_per_sr": null, "total_efficiency_1e-9_per_cm_per_sr": null, "lines": [{"frequency_cm-1": 134, "symmetry": "T2", "kinetic_energy_and_motion": "Sb 61%, Pt 39%; stretches Pt–Sb"}, {"frequency_cm-1": 239, "symmetry": "T2", "kinetic_energy_and_motion": "Mg 93%"}], "optical_modes_by_where_symmetry_allows_them": {"Raman and infrared": "2T2"}}, "ground_state": {"method": "r²SCAN", "program": "dft", "energy_above_hull_meV_per_atom": 0, "magnetic_order": "none"}, "notes_on_the_results": {"notes": ["In r²SCAN the crystal has no gap, so any laser would be in resonance.", "A separate calculation of its harmonic spectrum, by frozen waves, found no imaginary mode at its own wavevectors."]}, "run_times": {"this_property": ["r²SCAN DFPT Γ-point phonons with their ground state (3 atoms, 15×15×15 k-mesh): 1.8 min on 16 vCPUs (AMD EPYC)."]}}